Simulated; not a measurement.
{"material": "amorphous SiO₂/largely crystalline HfO₂ with an oxide layer of 75% Zr and 25% Ga", "family": "dipole layers between amorphous silica and largely crystalline hafnia", "design": {"dopant": "Ga", "codopant": "Zr", "share": 75}, "added_cations_1e14_per_cm2": {"Ga": 1.81, "Zr": 5.44}, "method": "Learned potentials made this structure. NEP89 quenched the two films, and PET-MAD relaxed them, and then, with every mass set to 25 u, melted the middle of the stack at 5000 K, held it at 3200 K for 4.5 ps, cooled it to 1400 K in 9 ps and then to 100 K, and relaxed it. r²SCAN at 500 eV (PAW, Γ point, dipole correction) then relaxed it for up to 12 steps, towards 0.12 eV/Å. Atoms tagged 0 stayed where the potentials put them, and those tagged 2 moved as one body. The undoped stacks' and crystalline oxides' values were calculated beforehand in the DFT code, with the same PAW files. A threshold shift is the vacuum step of a blank, which is the same stack with a layer of HfO₂, less this stack's.", "check_against_measurements": "This method missed its check: for six elements, differences between mean shifts were 0.32 V off, where 0.25 was allowed and predicting no change gives 0.44. That supports a large change's direction, and not its size. The other quantities are unchecked. No measured shift was compared for Ga. No measured shift was compared for Zr.", "limits": "There is no silicon channel, gate metal or fixed charge, and the layer was put at the interface by hand. The potentials have no explicit long-range electrostatics. PET-MAD's energies favour large dipoles more than r²SCAN's do, so it probably exaggerates differences between layers. The slab's free faces can set its gap. The melt's height is fixed by an assumed volume for each oxide, which the added thickness mostly repeats.", "note": "This is one small glass. Its step scatters from glass to glass by 0.6 to 1.2 V, depending on the layer, so only the mean of many is a prediction. A state's shares are as the DFT code divides it among the atoms, and another division would give other shares.", "zero_of_the_shifts": "The blank only adds HfO₂ to HfO₂, which should shift nothing, yet its vacuum step lies 0.26 ± 0.05 V from that of the stack with no layer, for an unknown cause. So the zero of these shifts is unsure by about that much, and those from the blank were mostly more negative than the measured ones. This layer's mean shift is negative from the blank and positive from the stack with no layer, so the calculation doesn't show which way it moves a threshold.", "threshold_shift_of_all_cells_V": {"mean": -0.152, "standard_error": 0.068, "cells": 128, "mean_from_the_stack_with_no_layer": 0.113}, "r2SCAN": {"vacuum_step_hafnia_less_silica_eV": -1.752, "slab_gap_eV": 3.764, "highest_filled_state_shares": {"Si": 0.0, "O": 0.94, "Hf": 0.04, "Ga": 0.0, "Zr": 0.02}, "lowest_empty_state_shares": {"Si": 0.01, "O": 0.35, "Hf": 0.17, "Ga": 0.01, "Zr": 0.46}, "threshold_shift_V": -0.181, "largest_force_left_eV_per_angstrom": 0.113, "dopants": {"Ga": {"effective_coordination_number": 3.87, "oxygen_bond_angstrom": 1.847, "share_of_its_oxygens_on_Si": 0.43, "share_of_its_oxygens_on_Hf": 0.57}, "Zr": {"effective_coordination_number": 4.57, "oxygen_bond_angstrom": 2.044, "share_of_its_oxygens_on_Si": 0.32, "share_of_its_oxygens_on_Hf": 0.72}}, "Si_O_Si_bridges": 41, "oxygens_on_one_Si": 14, "O_O_bonds": 0}, "structure_from_the_learned_potentials": {"cell_angstrom": [10.5, 10.5, 29.0], "elements": "Si O O O O Si Si O O O Si O Si O O Si Si O Si Si O O O O O O O Si O O Si O O O O O O O Si O Si Si O O Si O Si O O O O Si O O O O Si O O O Si O O Si O O Si O O Si Si Si O Hf Hf O O O O O O O O Hf O Hf O O O O O Hf O Hf O Hf O O O O O Hf Hf O O Hf Hf O O O O O Hf Hf O O O O Hf Hf O O O O Hf Hf O O O O Hf Hf O O Hf Hf O Hf Hf O O O Hf O Ga O O Ga Zr O O O O Zr Zr Zr Zr O O Zr O O O O O O O", "tags": "00000101101101110010101010110010110000110110010101101101111000011010010022122212111111222121212112212111221211122211112212211211122222211221221111111111111111111111111", "positions_angstrom": [[2.89, 8.423, 5.773], [7.888, 6.806, 6.121], [8.286, 2.009, 7.099], [9.665, 8.575, 5.625], [4.387, 8.602, 5.197], [8.316, 0.371, 13.711], [6.776, 9.222, 8.654], [4.218, 3.272, 9.844], [6.576, 4.013, 14.555], [8.072, 8.752, 7.79], [1.318, 9.0, 11.179], [3.001, 5.464, 13.055], [1.938, 3.24, 6.84], [7.378, 10.43, 9.554], [4.71, 2.404, 13.114], [9.166, 5.506, 9.89], [1.843, 8.073, 8.314], [3.144, 2.26, 6.36], [7.191, 6.273, 12.077], [1.388, 6.0, 6.314], [6.369, 2.043, 10.51], [4.971, 0.527, 5.607], [0.293, 10.037, 10.481], [1.742, 9.541, 5.415], [7.926, 6.251, 10.661], [8.966, 5.626, 8.309], [0.051, 6.094, 10.393], [0.184, 0.372, 15.36], [0.643, 9.047, 7.772], [0.4, 2.81, 6.535], [9.53, 3.286, 11.731], [2.182, 4.626, 6.077], [0.61, 7.892, 12.222], [6.414, 8.335, 15.5], [7.006, 9.18, 5.362], [5.868, 2.868, 6.052], [1.496, 6.551, 7.846], [10.315, 5.756, 6.017], [0.434, 1.109, 10.1], [6.024, 8.255, 9.777], [8.16, 8.385, 6.196], [6.877, 0.589, 10.951], [7.98, 0.541, 12.14], [10.125, 0.452, 6.145], [8.85, 5.644, 6.685], [1.976, 1.657, 10.157], [0.329, 9.528, 6.235], [2.043, 8.207, 9.921], [4.987, 1.571, 8.111], [9.04, 3.945, 10.335], [4.358, 7.982, 12.131], [9.874, 1.693, 7.116], [8.297, 3.269, 12.819], [5.671, 10.164, 11.531], [2.157, 7.042, 5.337], [6.776, 7.851, 12.346], [5.608, 8.547, 11.327], [10.112, 1.866, 11.272], [0.069, 4.191, 12.559], [5.635, 9.435, 7.527], [4.702, 1.822, 6.518], [6.578, 3.609, 8.413], [3.113, 8.473, 7.39], [8.077, 4.385, 13.992], [7.053, 0.903, 14.619], [1.97, 3.516, 8.424], [2.6, 3.145, 9.854], [10.328, 1.296, 8.601], [8.047, 4.34, 6.221], [5.553, 2.632, 9.234], [7.188, 3.207, 6.943], [5.518, 9.542, 5.914], [3.486, 2.148, 21.975], [10.485, 0.678, 23.368], [10.077, 6.546, 19.809], [6.981, 2.148, 21.98], [5.23, 4.636, 23.745], [5.236, 7.077, 23.796], [3.925, 6.429, 19.122], [5.237, 9.885, 23.741], [0.201, 7.985, 18.508], [6.423, 3.974, 17.662], [8.933, 8.27, 20.239], [2.971, 0.935, 19.852], [5.411, 8.74, 20.141], [3.233, 4.552, 19.6], [10.482, 4.676, 21.788], [10.48, 7.399, 21.983], [10.49, 9.927, 21.784], [8.677, 0.471, 19.599], [1.738, 9.882, 23.739], [2.655, 5.911, 15.091], [3.482, 4.677, 21.789], [3.026, 2.37, 16.531], [10.483, 2.151, 21.982], [2.284, 7.529, 18.464], [5.12, 3.792, 20.139], [3.483, 7.397, 21.985], [8.731, 4.636, 23.744], [2.978, 7.873, 14.572], [6.987, 7.395, 21.977], [10.146, 7.832, 14.087], [5.437, 7.722, 18.484], [3.144, 1.0, 17.991], [1.737, 1.824, 23.791], [3.486, 0.678, 23.366], [4.67, 4.311, 13.52], [8.729, 7.08, 23.803], [8.62, 3.384, 20.016], [9.729, 10.25, 16.527], [6.727, 6.351, 19.101], [3.489, 9.922, 21.785], [6.984, 5.929, 23.372], [8.732, 3.266, 22.27], [0.808, 9.472, 14.607], [9.693, 1.075, 14.233], [1.486, 5.966, 19.717], [5.061, 0.945, 19.859], [6.982, 0.68, 23.371], [8.733, 8.516, 22.268], [6.947, 9.204, 18.026], [1.731, 4.632, 23.744], [8.737, 9.888, 23.736], [0.157, 3.505, 17.467], [6.883, 4.486, 19.508], [1.732, 8.513, 22.268], [1.625, 6.211, 16.879], [1.882, 9.09, 20.012], [2.289, 9.874, 12.108], [5.231, 1.829, 23.798], [5.232, 3.268, 22.27], [5.236, 8.514, 22.269], [1.727, 7.074, 23.797], [6.984, 9.925, 21.787], [10.478, 5.928, 23.373], [9.642, 2.224, 18.68], [2.137, 2.89, 20.178], [1.734, 3.266, 22.268], [3.48, 5.927, 23.375], [8.219, 1.901, 17.349], [8.731, 1.828, 23.797], [6.984, 4.673, 21.789], [10.369, 9.722, 19.641], [0.7, 0.955, 19.154], [5.179, 1.09, 14.231], [4.971, 1.916, 15.952], [8.589, 9.278, 14.113], [2.577, 9.518, 13.831], [5.005, 7.88, 14.158], [3.215, 3.817, 17.817], [9.217, 5.601, 18.355], [1.459, 1.279, 15.686], [3.158, 3.921, 15.1], [10.214, 5.241, 16.668], [1.26, 5.602, 11.959], [6.849, 2.771, 16.265], [6.674, 10.389, 19.751], [8.913, 4.27, 15.37], [0.682, 6.135, 14.36], [8.093, 8.93, 16.306], [4.298, 10.009, 14.3], [5.92, 5.323, 12.26], [8.243, 5.922, 13.335], [4.743, 6.049, 14.9], [2.154, 4.263, 10.873], [3.775, 8.371, 17.522], [9.276, 7.356, 15.894]]}, "structure_after_r2SCAN": {"cell_angstrom": [10.5, 10.5, 29.0], "elements": "Si O O O O Si Si O O O Si O Si O O Si Si O Si Si O O O O O O O Si O O Si O O O O O O O Si O Si Si O O Si O Si O O O O Si O O O O Si O O O Si O O Si O O Si O O Si Si Si O Hf Hf O O O O O O O O Hf O Hf O O O O O Hf O Hf O Hf O O O O O Hf Hf O O Hf Hf O O O O O Hf Hf O O O O Hf Hf O O O O Hf Hf O O O O Hf Hf O O Hf Hf O Hf Hf O O O Hf O Ga O O Ga Zr O O O O Zr Zr Zr Zr O O Zr O O O O O O O", "tags": "00000101101101110010101010110010110000110110010101101101111000011010010022122212111111222121212112212111221211122211112212211211122222211221221111111111111111111111111", "positions_angstrom": [[2.89, 8.423, 5.773], [7.888, 6.806, 6.121], [8.286, 2.009, 7.099], [9.665, 8.575, 5.625], [4.387, 8.602, 5.197], [8.346, 0.463, 13.634], [6.776, 9.222, 8.654], [4.221, 3.289, 9.843], [6.521, 4.123, 14.336], [8.072, 8.752, 7.79], [1.355, 9.058, 11.147], [3.024, 5.661, 12.894], [1.938, 3.24, 6.84], [7.384, 10.447, 9.522], [4.729, 2.466, 12.939], [9.184, 5.587, 9.877], [1.843, 8.073, 8.314], [3.144, 2.26, 6.36], [7.182, 6.364, 11.953], [1.388, 6.0, 6.314], [6.397, 2.077, 10.486], [4.971, 0.527, 5.607], [0.286, 10.062, 10.472], [1.742, 9.541, 5.415], [7.979, 6.442, 10.575], [8.966, 5.626, 8.309], [0.091, 6.153, 10.345], [0.24, 0.482, 15.3], [0.643, 9.047, 7.772], [0.4, 2.81, 6.535], [9.56, 3.335, 11.713], [2.182, 4.626, 6.077], [0.642, 7.958, 12.174], [6.316, 8.27, 15.753], [7.006, 9.18, 5.362], [5.868, 2.868, 6.052], [1.496, 6.551, 7.846], [10.315, 5.756, 6.017], [0.463, 1.123, 10.075], [6.0, 8.302, 9.793], [8.16, 8.385, 6.196], [6.917, 0.631, 10.91], [8.064, 0.582, 12.053], [10.125, 0.452, 6.145], [8.85, 5.644, 6.685], [2.023, 1.612, 10.104], [0.329, 9.528, 6.235], [2.074, 8.245, 9.91], [4.987, 1.571, 8.111], [9.013, 4.049, 10.372], [4.346, 8.099, 12.143], [9.874, 1.693, 7.116], [8.316, 3.254, 12.781], [5.712, 10.242, 11.544], [2.157, 7.042, 5.337], [6.762, 7.918, 12.345], [5.595, 8.633, 11.332], [10.177, 1.946, 11.222], [0.06, 4.245, 12.579], [5.635, 9.435, 7.527], [4.702, 1.822, 6.518], [6.578, 3.609, 8.413], [3.113, 8.473, 7.39], [8.049, 4.456, 13.85], [7.071, 0.964, 14.52], [1.97, 3.516, 8.424], [2.605, 3.122, 9.845], [10.328, 1.296, 8.601], [8.047, 4.34, 6.221], [5.551, 2.643, 9.223], [7.188, 3.207, 6.943], [5.518, 9.542, 5.914], [3.517, 2.58, 21.608], [10.516, 1.109, 23.002], [10.188, 6.877, 19.557], [7.012, 2.579, 21.613], [5.262, 5.067, 23.378], [5.267, 7.508, 23.429], [4.013, 6.81, 18.647], [5.268, 10.316, 23.374], [0.23, 8.242, 18.146], [6.501, 4.261, 17.411], [8.995, 8.614, 19.878], [3.006, 1.363, 19.612], [5.45, 9.183, 19.726], [3.332, 4.962, 19.215], [10.513, 5.107, 21.421], [10.511, 7.83, 21.616], [10.522, 10.358, 21.417], [8.751, 0.831, 19.36], [1.769, 10.313, 23.372], [2.692, 5.968, 14.967], [3.514, 5.108, 21.423], [3.075, 2.573, 16.307], [10.514, 2.582, 21.615], [2.314, 7.875, 18.136], [5.202, 4.298, 19.782], [3.515, 7.828, 21.619], [8.762, 5.067, 23.377], [3.0, 7.95, 14.488], [7.019, 7.826, 21.61], [10.207, 7.938, 14.004], [5.464, 8.198, 17.973], [3.226, 1.244, 17.764], [1.769, 2.255, 23.425], [3.517, 1.109, 23.0], [4.658, 4.385, 13.279], [8.761, 7.511, 23.436], [8.639, 3.758, 19.735], [9.827, 10.377, 16.521], [6.763, 6.822, 18.574], [3.521, 10.353, 21.418], [7.015, 6.36, 23.005], [8.763, 3.697, 21.904], [0.844, 9.562, 14.555], [9.722, 1.137, 14.173], [1.596, 6.316, 19.446], [5.098, 1.466, 19.618], [7.014, 1.111, 23.004], [8.764, 8.947, 21.901], [6.996, 9.748, 17.72], [1.762, 5.063, 23.377], [8.769, 10.32, 23.369], [0.236, 3.751, 17.215], [6.986, 5.0, 19.156], [1.764, 8.944, 21.901], [1.626, 6.439, 16.668], [1.842, 9.334, 19.718], [2.303, 9.963, 12.067], [5.262, 2.26, 23.431], [5.264, 3.699, 21.903], [5.268, 8.945, 21.902], [1.758, 7.505, 23.431], [7.015, 10.356, 21.42], [10.51, 6.359, 23.007], [9.702, 2.549, 18.511], [2.183, 3.327, 19.823], [1.765, 3.697, 21.901], [3.512, 6.358, 23.008], [8.328, 2.16, 17.138], [8.763, 2.26, 23.43], [7.016, 5.104, 21.422], [10.388, 10.039, 19.202], [0.79, 1.3, 18.929], [5.211, 1.209, 14.119], [5.018, 2.109, 15.789], [8.578, 9.362, 14.074], [2.634, 9.618, 13.78], [5.022, 7.98, 14.158], [3.271, 4.15, 17.438], [9.247, 5.835, 18.202], [1.518, 1.401, 15.53], [3.142, 3.985, 14.769], [10.21, 5.457, 16.463], [1.261, 5.631, 11.909], [6.914, 2.984, 16.1], [6.68, 10.857, 19.429], [8.809, 4.385, 15.272], [0.674, 6.207, 14.262], [8.121, 9.067, 16.187], [4.35, 10.111, 14.259], [5.918, 5.399, 12.021], [8.231, 5.96, 13.181], [4.758, 6.117, 14.752], [2.118, 4.187, 10.902], [3.709, 8.813, 17.154], [9.277, 7.467, 15.762]]}, "run_times": ["melt and quench of 2 cells with the learned potential PET-MAD, 64 runs (167 atoms): 3,161 to 8,061 s each on 4 vCPUs (AMD EPYC).", "r²SCAN relaxation, 128 runs (167 atoms): 102 to 1,540 s each on 16 vCPUs (AMD EPYC, Intel Xeon).", "HSE06 single point, 4 runs (167 atoms): 429 to 644 s each on 16 vCPUs (AMD EPYC)."]}